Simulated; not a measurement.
{"formula": "BiTaO4", "space_group": "Pnna", "property": "relaxed structure and ground state", "method": {"name": "PBE0", "program": "dft", "in_general": "The crystal is relaxed with density functional theory in a plane-wave PAW code, using PBE0, a hybrid functional with a quarter of exact exchange, with spin. DFT starts from a learned potential's guess (PET-MAD or PET-OMat) where that lies near the starting structure, and from the starting structure too where the guess goes far. A few collinear magnetic orders are tried wherever a moment survives, and the relaxation keeps the starting symmetry unless such an order lowers it. All this is at 0 K, for perfectly ordered crystals, without zero-point energy, spin–orbit coupling, a Hubbard U or long-range dispersion forces. Here r²SCAN relaxes each crystal first and searches its magnetic orders. PBE0 then relaxes it again on a coarser k-mesh, and its energy is corrected to the usual mesh by the change that r²SCAN shows between the two. In HSE06, where we tested it, that leaves an error of about 2 meV per atom in an insulator, and up to 20 in a metal. Where both functionals give a crystal no moments and a gap of over 0.15 eV, and r²SCAN shows that the coarser mesh displaces its structure, that is corrected in the same way.", "caveats": ["Spin–orbit coupling, which is left out, may narrow this gap. In our tests on 266 insulators with bismuth, pooled over methods from PBE and r²SCAN to hybrids and G₀W₀, it took 0.45 eV off the gap in the median, and up to 1.7."]}, "structure": {"cell": {"a": 5.658, "b": 11.808, "c": 4.987}, "sites": [["Bi", "4c", 0.25, 0, 0.2165], ["Ta", "4d", 0.6342, 0.25, 0.25], ["O", "8e", 0.0843, 0.0974, 0.9113], ["O", "8e", 0.1466, 0.6969, 0.0064]], "relaxed_in": "PBE0", "starting_structure": "a measured one from the Crystallography Open Database", "before_relaxation": {"space_group": "Pnna", "cell": {"a": 5.638, "b": 11.773, "c": 4.961}, "sites": [["Bi", "4c", 0.25, 0, 0.2208], ["Ta", "4d", 0.6371, 0.25, 0.25], ["O", "8e", 0.081, 0.093, 0.906], ["O", "8e", 0.136, 0.697, 0.037]]}}, "values": {"volume_Å3_per_atom": 13.88, "density_g_per_cm3": 9.05, "formation_energy_eV_per_atom": -2.283, "band_gap_eV": 5.28, "least_direct_gap_eV": 5.3, "magnetic_order": "none"}, "measured": ["Measured at an unlisted temperature: a = 5.638 Å, b = 11.773 Å and c = 4.961 Å (Lee et al., Journal of Solid State Chemistry 174, 310, 2003; COD 1532721). The relaxed volume is 1.2% larger. In the measured cell, the relaxed fractional coordinates put every atom within 0.17 Å of its measured place."], "notes_on_the_results": {"notes": ["Relaxed BiTaO₄: space group Pnna, 24 atoms in the primitive cell, 13.88 Å³ per atom, 9.05 g/cm³", "Neighbours: Bi has 6 O (2 at 2.13, 2 at 2.30 and 2 at 2.77 Å). Ta has 6 O (2 at 1.89, 2 at 1.99 and 2 at 2.10 Å) [TaO₆ octahedron, uneven bonds, angles 81 to 98°]. O1 has 1 Ta at 1.99 Å and 2 Bi at 2.13 and 2.30 Å. O2 has 2 Ta at 1.89 and 2.10 Å (142° apart) and 1 Bi at 2.77 Å. The shortest Bi–Bi distance is 3.56 Å, Bi–Ta 3.67 Å and Ta–Ta 3.77 Å.", "DFT ends in this structure both from the starting structure and from a learned potential's guess. Those two relaxations were in r²SCAN, from whose result PBE0 went on.", "Formation energy: −2.283 eV per atom, from rhombohedral Bi (space group R-3m), bcc Ta (space group Im-3m) and O₂ molecules.", "Magnetism: no moments.", "r²SCAN had relaxed the crystal to 13.87 Å³ per atom.", "Band gap (PBE0): 5.28 eV, indirect, from Γ to a point near k = (0.19, 0, 0). At their nearest, the two edges' k-points lie 0.21 Å⁻¹ apart. The least direct gap is 5.30 eV, at Γ. Spin–orbit coupling, which is left out, may narrow this gap. In our tests on 266 insulators with bismuth, pooled over methods from PBE and r²SCAN to hybrids and G₀W₀, it took 0.45 eV off the gap in the median, and up to 1.7. On this structure r²SCAN's gap is 3.60 eV, and its least direct gap is 3.63 eV. Here k is in the reciprocal axes of the conventional cell."]}, "run_times": {"this_calculation": ["r²SCAN single point, 3 runs (24 atoms): from 14 s (8 k-points) to 71 s (24 k-points, spin-polarised) on 4 vCPUs (Intel Xeon), summing to 2.4 min.", "r²SCAN single point, 2 runs (24 atoms, 120 k-points): 6 to 13 s each on 16 vCPUs.", "r²SCAN relaxation, 2 runs (24 atoms): 64 s (16 k-points, 10 steps) and 72 s (24 k-points, 8 steps) on 4 vCPUs (AMD EPYC).", "PBE0 relaxation (24 atoms, 8 k-points, 7 steps): 4.9 min on 16 vCPUs (Intel Xeon).", "r²SCAN single point with band energies (24 atoms, 24 k-points, bands at 71 k-points): 20 s on 16 vCPUs (Intel Xeon).", "r²SCAN single point with band energies (24 atoms, 24 k-points, bands at 16 k-points): 30 s on 4 vCPUs (Intel Xeon).", "PBE0 single point with band energies (24 atoms, 18 k-points, bands at 4 k-points): 2.1 min on 16 vCPUs (Intel Xeon).", "Together these used 2.4 vCPU-hours."]}}